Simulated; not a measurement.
{"formula": "Cu2ZnGaS4", "space_group": "I-42m", "property": "Bader charges", "method": {"name": "r²SCAN, with Bader's analysis of the density", "program": "our DFT code", "known_error": "In our tests on over 100 crystals, our DFT code's and VASP's mean charges of an element differed by 0.01 e in the median, and by about 0.3 e at most, in perchlorates, where our DFT code's match a calculation with all the electrons."}, "notes": ["A Bader charge is not an oxidation state: in a salt it's usually smaller, and in an alloy it also counts how the atoms share the space.", "Our own script averages the atoms' charges, and gives any maximum of the density on a bond between two like atoms of a non-metal or metalloid to those atoms.", "Electrons between the atoms, as in an electride, count as an atom's unless the density has a maximum there."], "values": {"mean_charges_e": {"Cu": 0.61, "Zn": 0.95, "Ga": 1.3, "S": -0.87}, "mean_basin_volumes_Å3": {"Cu": 13.3, "Zn": 12.9, "Ga": 12.5, "S": 24.0}}, "structure": {"cell": {"a": 5.257, "c": 10.722}, "sites": [["Cu", "4d", 0, 0.5, 0.25], ["Zn", "2a", 0, 0, 0], ["Ga", "2b", 0, 0, 0.5], ["S", "8i", 0.2469, 0.2469, 0.3724]], "relaxed_in": "r²SCAN", "starting_structure": "a calculated one from the Alexandria database"}, "ground_state": {"method": "r²SCAN", "program": "our DFT code", "energy_above_hull_meV_per_atom": 17, "magnetic_order": "none"}, "run_times": {"this_property": ["Our DFT code, r²SCAN single point with Bader charges (8 atoms, 600 k-points): 19 s on 4 vCPUs (AMD EPYC)."]}}